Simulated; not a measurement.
{"formula": "Bi3AsTe6", "space_group": "R3m", "property": "piezoelectric response", "method": {"name": "r²SCAN+rVV10, from the Berry phases and stresses of strained cells, the Born charges and the vibrations at Γ, at 0 K, with the response to a field in r²SCAN", "program": "dft", "known_error": "In our tests of r²SCAN on three crystals like wurtzite, d₃₃ was 2 to 20% from the measured one, and a soft crystal's coefficients, or those whose electrons' and atoms' parts largely cancel, can be much further off."}, "notes": ["The coefficients are the independent ones of one domain, in Voigt's notation, with x along a and y in the plane of a and b. e is for a held strain, and d for a free crystal.", "The remaining notes are on the crystal's structure and ground state.", "Without spin–orbit coupling, the gap in r²SCAN+rVV10 of a compound of Pb, Bi or Po can be far wider than the real one, as it is in PbTe and Bi₂Te₃.", "With spin–orbit coupling a gap in r²SCAN+rVV10 is usually too narrow, so it needn't be nearer the real one than the gap without."], "caution": "Some of these results are doubtful; see the notes after them.", "values": {"largest_longitudinal_e_C_per_m2": 1.41, "largest_longitudinal_d_pC_per_N": null, "largest_shear_d_pC_per_N": null, "size_of_hydrostatic_d_pC_per_N": 4.4, "largest_longitudinal_g_mV_m_per_N": 28.0, "largest_thickness_coupling_k2_percent": 0.9, "largest_shear_thickness_coupling_k2_percent": null, "largest_clamped_film_e31f_C_per_m2": null, "largest_harvesting_figure_GPa": null, "e_C_per_m2": {"e15": 0.77, "e22": -1.12, "e31": 0.01, "e33": 0.17}, "d_pC_per_N": null, "elastic_constants_GPa": {"C11": 74.4, "C12": 19.6, "C13": 18.8, "C33": 31.7, "C44": 20.0, "C14": 10.4}}, "structure": {"cell": {"a": 4.304, "c": 62.139}, "sites": [["Bi", "3a", 0, 0, 0], ["Bi", "3a", 0, 0, 0.1056], ["Bi", "3a", 0, 0, 0.506], ["As", "3a", 0, 0, 0.6049], ["Te", "3a", 0, 0, 0.2009], ["Te", "3a", 0, 0, 0.2998], ["Te", "3a", 0, 0, 0.4107], ["Te", "3a", 0, 0, 0.6952], ["Te", "3a", 0, 0, 0.8058], ["Te", "3a", 0, 0, 0.9148]], "relaxed_in": "r²SCAN+rVV10", "starting_structure": "a calculated one, made by putting other elements into a structure from the Materials Project or the Crystallography Open Database and relaxing it with the learned potential PET-OMat"}, "ground_state": {"method": "r²SCAN+rVV10", "program": "dft", "energy_above_hull_meV_per_atom": 21, "magnetic_order": "none"}, "notes_on_the_results": {"notes": ["Strain coefficients, for a free crystal, as calculated but too unsure to count: d₁₅ = 21.4, d₂₂ = −16.4, d₃₁ = −1.2 and d₃₃ = 6.8 pC/N.", "The longitudinal e is largest in size along (x, y, z) = (0.00, −0.94, 0.34), at +1.41 C/m². Of that, −0.05 comes from the electrons with the atoms held, and +1.46 from the atoms' shifts, to which the vibration at 40 cm⁻¹ (46% As, 33% Te and 21% Bi, by kinetic energy) gives +2.77.", "A plate's most nearly longitudinal thickness vibration has a coupling k² of up to 0.9%, with the plate's normal along (x, y, z) = (0.00, −0.73, 0.69). Along it, the stiffness against stretching is 68 GPa. A shear thickness vibration's k² is too unsure to count as a result, since a small error in the forces would change it by more than a quarter.", "A clamped film's transverse coefficient e₃₁,f is too unsure to count as a result, since a small error in the forces would change it by more than a quarter.", "The strain coefficients d are too unsure to count one by one, since together they would change by more than a quarter with C₁₁, C₂₂, … C₆₆ each 1 GPa stiffer and the vibrations stiffer by their likely error. Most of that change comes from the vibrations, the lowest of which is at 12 cm⁻¹. So stiffened, the largest longitudinal d would be 14.3 pC/N and the largest shear coefficient would be 28.0 pC/N. A plate's largest voltage coefficient g is less sensitive, and is 28.0 mV m/N in size, with the field along c. The hydrostatic coefficient, which is the polarisation that an equal pressure on all sides gives, is less sensitive, and is 4.4 pC/N in size. For a field along the polar axis, in whichever sense gives the larger result, the least of the three principal strain coefficients is −1.2 pC/N.", "Those oversensitive figures came out as follows: the shear k² 1.7%, e₃₁,f 1.13 C/m², e₃₁,f²/ε 0.6 GPa, the largest longitudinal d 20.0 pC/N and the largest shear coefficient 39.2 pC/N.", "The lowest vibration at Γ, at 12 cm⁻¹, is too near zero to tell whether the crystal would distort.", "Spin–orbit coupling closes the gap in r²SCAN+rVV10, so these values, which leave it out, may be far off."]}, "run_times": {"this_property": ["r²SCAN+rVV10 finite-difference Γ-point phonons with their ground state, 2 runs (10 atoms): 1.9 min (169 k-points) and 4.8 min (484 k-points) on 16 vCPUs (AMD EPYC).", "r²SCAN DFPT permittivity and Born charges with their ground state (10 atoms, 169 k-points, further k-points of its own for the field's response): 2.0 min on 16 vCPUs (AMD EPYC).", "r²SCAN+rVV10 single point with Berry-phase polarisation, 5 runs (10 atoms, 11×11×11 k-mesh): 4.3 to 11 min each on 16 vCPUs (AMD EPYC), summing to 38 min.", "Together these used 13 vCPU-hours."]}}